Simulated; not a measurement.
{"formula": "Sr2GeO4", "space_group": "P2_1/c", "property": "point defect", "of": {"defect": "interstitial O"}, "method": {"name": "HSE06 supercell at one k-point, with the atoms relaxed from where r²SCAN left them after a search in PBEsol, and corrected for its size, with r²SCAN's changes of energy in a larger supercell of 252 atoms", "program": "VASP 6.6.1, with our DFT code for the band gap and the permittivities, and pydefect 0.10.1 for the correction", "known_error": "This sort of defect wasn't checked systematically, but donors' levels deeper than 0.1 eV were 0.3 eV from measured ones on average, and anion vacancies' 0.5 eV; those tests had no larger supercell and no relaxation in the hybrid."}, "notes": ["Charges from +2 to −2 were calculated, in a supercell of 112 atoms whose images lie 12.3 Å apart. There, at one mean-value k-point, away from Γ, VASP relaxed 73 defect structures with PBEsol, and then, with r²SCAN, the best at each charge that the defect held. A relaxation stops, often at its first step in the second functional, once it is predicted to gain under 4 meV more in the first or 8 meV in the second, and that gain is counted. One that runs out of steps may have up to 50 meV left. The size correction (after Kumagai and Oba) uses a static permittivity of 11.3 to 13.6 by axis.", "Each charge's spin was chosen at a k-point that splits degenerate levels, and in PBEsol unless another came close there, so a higher one may be the true one. Only its likeliest places were calculated, so a lower one may have been missed. Only the nearest neighbours are listed, so longer bonds may be left out.", "The remaining notes are on the crystal's structure and ground state.", "The gap in r²SCAN is typically 20 to 30% too narrow, by our tests."], "caution": "Some of these results are doubtful; see the notes after them.", "structure": {"cell": {"a": 5.843, "b": 7.218, "c": 11.095, "beta": 116.92}, "sites": [["Sr", "4e", 0.0193, 0.0028, 0.3002], ["Sr", "4e", 0.2994, 0.6535, 0.571], ["Ge", "4e", 0.347, 0.217, 0.5821], ["O", "4e", 0.1437, 0.1693, 0.1379], ["O", "4e", 0.2653, 0.1709, 0.9253], ["O", "4e", 0.2754, 0.5176, 0.061], ["O", "4e", 0.3268, 0.7472, 0.3081]], "relaxed_in": "r²SCAN", "starting_structure": "a calculated one from the Materials Project"}, "values": {"host_band_gap_eV": 5.53, "stable_charges": [2, 1, 0, -2], "transition_levels": [{"charges": "+2/+1", "above_valence_band_eV": 0.59, "below_conduction_band_eV": 4.93}, {"charges": "+1/0", "above_valence_band_eV": 1.14, "below_conduction_band_eV": 4.38}, {"charges": "0/-2", "above_valence_band_eV": 2.74, "below_conduction_band_eV": 2.79}]}, "ground_state": {"method": "r²SCAN", "program": "our DFT code", "energy_above_hull_meV_per_atom": 0, "magnetic_order": "none"}, "notes_on_the_results": {"notes": ["VASP then relaxed the perfect cell and five of the defect's structures in HSE06, on the same lattice. The perfect cell's atoms moved by up to 0.03 Å, which gained 0.08 eV, and the defect's structures were given the same moves beforehand. The valence-band top is the perfect cell's highest level, moved by r²SCAN's step from its k-point to the true top. The gap of 5.53 eV is HSE06's by our DFT code on r²SCAN's structure, plus the 0.01 eV by which relaxing widened it at the cell's k-point.", "With r²SCAN, VASP also relaxed the states that are stable or nearly so in a larger supercell, of 252 atoms whose images lie 15.6 Å apart, and corrected them likewise. That changed their energies by +0.08 eV at +2, +0.07 eV at +1, −0.02 eV at 0, 0.00 eV at −1 and +0.02 eV at −2. HSE06 wasn't run in that cell, and its energies at those charges are given the same changes.", "As the Fermi level rises through the gap, the defect's charge goes from +2 to +1, then 0, then −2. (+2/+1) lies 0.59 eV above the valence-band top and 4.93 eV below the conduction-band bottom. (+1/0) lies 1.14 eV above the valence-band top and 4.38 eV below the conduction-band bottom. (0/−2) lies 2.74 eV above the valence-band top and 2.79 eV below the conduction-band bottom. It takes more than one electron at once (negative U), and there the charge −1 lies 0.14 eV higher.", "Counting from the valence-band top, the study from r²SCAN's energies, in HSE06's gap of 5.52 eV on r²SCAN's structure, has (+2/+1) at 0.84 eV; (+1/0) at 1.16 eV; (0/−1) at 2.58 eV; (−1/−2) at 2.71 eV.", "At a charge of −2, it has 1 Ge at 1.81 Å and 3 Sr at 2.34 to 2.47 Å, and one O atom has moved 1.3 Å away from it. At a charge of 0, it has 1 O at 1.46 Å. At a charge of +1, with one unpaired electron and 92% of the atoms' spin on two O, it has 1 O at 1.32 Å, and one Ge atom has moved 1.0 Å away from it. At a charge of +2, with two unpaired electrons and 87% of the atoms' spin on two O, it has 1 O at 1.23 Å, and one Ge atom has moved 1.0 Å away from it.", "The defect's own relaxation in HSE06 gained 0.13 eV at +2, 0.06 eV at +1, 0.05 eV at 0, 0.03 eV at −1 and 0.03 eV at −2.", "The following capture's numbers are only for information, and aren't settled, since one of its two states isn't counted as stable. At a charge of −1 the defect can capture a hole from the valence-band top, which frees 2.88 eV. The atoms then rearrange, by 20.6 amu^½ Å in mass-weighted distance, and give 2.95 eV to phonons, which is more than that, so it gives off no light. Of that relaxation, 0.35 eV is the correction for the cell's size, mostly for the ions' polarisation beyond it. The motion and its forces are only those within the cell. An atom moves by 1.5 Å or more, so that distance is too long if a like site lies nearer. By the forces that set off that motion, the phonons' mean energy is 30 meV, and so the Huang–Rhys factor is 97. The two states' parabolas cross 0.00 eV up, which is the classical barrier to capture without light. Any error in HSE06's gap passes into these energies. This capture is at the level (0/−1), 2.88 eV above the valence-band top and 2.65 eV below the conduction-band bottom. That isn't among the levels above, since the state at a charge of −1 misses being stable by 0.14 eV where it comes nearest. In that state, with one unpaired electron and 91% of the atoms' spin on two O, it has 1 Ge at 1.84 Å, 1 O at 2.10 Å and 3 Sr at 2.39 to 2.59 Å, and one O atom has moved 1.0 Å away from it.", "In the study in r²SCAN, the last hole at a charge of +2 and +1 is bound hardly more deeply, if at all, than one that traps itself in the perfect crystal, which gains 1.14 eV with its self-interaction avoided. So it may belong or pass to the host, and those charges may not be stable. HSE06 often makes so wide a gap too narrow, by a few tenths of an eV or, in the widest, by over 2 eV, so levels may lie further from one edge or both than is given, and one just inside the true gap may be missed.", "Another form of this crystal is 1 meV per atom lower, so this one may be unstable to a distortion that this supercell can't hold."]}, "run_times": {"this_property": ["Our DFT code, r²SCAN single point (28 atoms, 24 k-points): 16 s on 4 vCPUs (AMD EPYC).", "Our DFT code, HSE06 single point with band energies (28 atoms, 18 k-points, bands at 7 k-points): 3.9 min on 16 vCPUs (AMD EPYC).", "Our DFT code, r²SCAN single point with band energies (28 atoms, 48 k-points, bands at 4 k-points): 10 s on 16 vCPUs (AMD EPYC).", "Our DFT code, r²SCAN DFPT Γ-point phonons, permittivity and Born charges with their ground state (28 atoms, 24 k-points, further k-points of its own for the field's response): 3.1 min on 4 vCPUs (Intel Xeon 6975P-C).", "pydefect, finite-size charge corrections, 64 runs: 2 to 4 s each on 4 vCPUs, summing to 2.5 min.", "Its runs, timed or not, include those on the perfect crystal, and the semilocal search for the defect's structures."]}}